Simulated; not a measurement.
{"formula": "KAgZn2Cl6", "space_group": "C2/c", "property": "band gap", "method": {"name": "HSE06, without phonons or spin–orbit coupling, but for the values that name the coupling", "program": "dft"}, "notes": ["Coordinates of k are in the reciprocal axes of the conventional cell."], "values": {"band_gap_eV": 4.3, "gap_type": "indirect", "valence_top_at": "zone-boundary point k = (0, 1, 0)", "conduction_bottom_at": "Γ", "least_direct_gap_eV": 4.41, "least_direct_gap_at": "Γ", "band_gap_with_spin_orbit_eV": 4.28}, "structure": {"cell": {"a": 12.746, "b": 13.045, "c": 6.438, "beta": 99.47}, "sites": [["K", "4e", 0, 0.102, 0.25], ["Ag", "4e", 0, 0.7155, 0.25], ["Zn", "8f", 0.1957, 0.4195, 0.2646], ["Cl", "8f", 0.1205, 0.2803, 0.1019], ["Cl", "8f", 0.1277, 0.0951, 0.6927], ["Cl", "8f", 0.1392, 0.4317, 0.5885]], "relaxed_in": "r²SCAN+rVV10", "starting_structure": "a calculated one from the Alexandria database"}, "ground_state": {"method": "r²SCAN+rVV10", "program": "dft", "energy_above_hull_meV_per_atom": 34, "band_gap_eV": 3.23, "magnetic_order": "none"}, "notes_on_the_results": {"notes": ["The gap with spin–orbit coupling is HSE06's, less the 0.02 eV that the coupling takes from the gap in r²SCAN on this structure."], "on_the_method": {"known_error": "In our tests on ten ionic halides to which it gave 4 to 6 eV, HSE06 was 1.1 to 2.6 eV narrower than the measured band gap."}}, "run_times": {"this_property": ["HSE06 single point with band energies (20 atoms, 12 k-points, bands at 3 k-points): 21 s on 16 vCPUs (Intel Xeon).", "r²SCAN single point (20 atoms, 24 k-points): 24 s on 4 vCPUs (Intel Xeon).", "r²SCAN single point (20 atoms, 75 k-points): 15 s on 16 vCPUs (Intel Xeon).", "r²SCAN single point with band energies (20 atoms, 24 k-points, bands at 68 k-points): 23 s on 16 vCPUs (Intel Xeon).", "r²SCAN single point with band energies (20 atoms, 24 k-points, bands at 10 k-points): 35 s on 4 vCPUs (Intel Xeon).", "r²SCAN+SOC single point with band energies (20 atoms, 24 k-points, with a search for the band edges over many further k-points): 22 s on 16 vCPUs (Intel Xeon).", "Together these used 26 vCPU-minutes.", "Of these, the runs added for a study of the band edges with spin–orbit coupling (methods run: r²SCAN, r²SCAN+SOC) used 20 vCPU-minutes.", "A calculation may also rest on runs that weren't added for it."]}}